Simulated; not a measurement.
{"formula": "Ga7AlSb8", "space_group": "F-43m", "property": "Seebeck coefficient against doping and temperature", "of": {"carriers": "holes"}, "method": {"name": "Boltzmann equation at a constant relaxation time, on HSE06's bands with spin–orbit coupling, as our own script fitted them to its levels and r²SCAN's", "program": "The DFT code and BoltzTraP2 26.3.1", "known_error": "In our tests on 16 doped crystals with gaps under 1 eV in r²SCAN, it missed 66 measured coefficients by 20 μV/K in the median, and nine in ten by under 70."}, "notes": ["BoltzTraP2 interpolated the bands from 75 k-points that symmetry leaves distinct, and misses further points near the edges by about 2 meV.", "Each mass is that of one parabolic band with as many holes and the same conductivity or Seebeck coefficient. Those are of the holes alone, and count the undoped crystal's own among them.", "While one sign of carrier conducts, the coefficient depends on how the relaxation time changes with energy, and not on its length. The second set of values has scattering in proportion to the density of states, which in doped crystals missed measurements by more, nearly always falling short, and sometimes had the wrong sign.", "Doping only moves the Fermi level in the static crystal's bands, which is crude at 10²¹ per cm³. Phonon drag and polarons are left out, and whether the crystal can be so doped or so heated isn't calculated.", "The remaining notes are on the crystal's structure and ground state.", "Without spin–orbit coupling, a narrow gap in r²SCAN+rVV10 of a compound of Sb, Te, Hg or Tl can be too wide as well as too narrow.", "With spin–orbit coupling a gap in r²SCAN+rVV10 is usually too narrow, so it needn't be nearer the real one than the gap without."], "caution": "Some of these results are doubtful; see the notes after them.", "structure": {"cell": {"a": 12.222}, "sites": [["Ga", "4a", 0, 0, 0], ["Ga", "24g", 0.0002, 0.25, 0.25], ["Al", "4b", 0.5, 0.5, 0.5], ["Sb", "16e", 0.3746, 0.3746, 0.3746], ["Sb", "16e", 0.875, 0.875, 0.875]], "relaxed_in": "r²SCAN+rVV10", "starting_structure": "an ordered model of a disordered alloy, made by putting other elements into a structure from the Materials Project or the Crystallography Open Database and relaxing it with the learned potential PET-OMat"}, "values": {"net_doping_per_cm3": [1e+18, 1e+19, 1e+20, 1e+21], "seebeck_coefficient_microvolt_per_K": {"300 K": [390, 202, 68, null], "600 K": [488, 294, 128, null], "900 K": [456, 356, 179, null]}, "seebeck_coefficient_with_scattering_by_density_of_states_microvolt_per_K": {"300 K": [334, 152, 34, null], "600 K": [425, 233, 74, null], "900 K": [215, 282, 112, null]}, "conductivity_over_relaxation_time_1e18_per_ohm_m_s": {"300 K": [0.095, 0.94, 8.3, null], "600 K": [0.088, 0.87, 8.0, null], "900 K": [0.091, 0.81, 7.6, null]}, "undoped_seebeck_coefficient_microvolt_per_K": {"600 K": -319, "900 K": -216}, "undoped_seebeck_coefficient_with_scattering_by_density_of_states_microvolt_per_K": {"600 K": -582, "900 K": -353}, "undoped_conductivity_over_relaxation_time_1e18_per_ohm_m_s": {"600 K": 0.0019, "900 K": 0.048}, "undoped_carriers_of_each_sign_per_cm3": {"600 K": 6500000000000000.0, "900 K": 2e+17}, "fermi_level_below_the_valence_band_top_eV": {"300 K": [-0.05, 0.02, 0.16, null], "600 K": [-0.16, -0.04, 0.14, null], "900 K": [-0.29, -0.11, 0.11, null]}, "conductivity_mass_in_electron_masses": {"300 K": [0.3, 0.3, 0.34, null], "600 K": [0.32, 0.32, 0.35, null], "900 K": [0.35, 0.35, 0.37, null]}, "seebeck_mass_in_electron_masses": {"300 K": [0.45, 0.45, 0.5, null], "600 K": [0.48, 0.49, 0.53, null], "900 K": [0.53, 0.53, 0.57, null]}, "highest_power_factor_over_relaxation_time_1e10_W_per_m_K2_s": {"300 K": 4.3, "600 K": 16, "900 K": 32}, "doping_at_that_power_factor_per_cm3": {"300 K": 3e+19, "600 K": 9e+20, "900 K": 8e+20}, "seebeck_coefficient_at_that_power_factor_microvolt_per_K": {"300 K": 130, "600 K": 55, "900 K": 79}, "with_a_coefficient_of_at_least_100_microvolt_per_K": {"highest_power_factor_over_relaxation_time_1e10_W_per_m_K2_s": {"600 K": 13, "900 K": 31}, "doping_at_that_power_factor_per_cm3": {"600 K": 2e+20, "900 K": 4e+20}, "seebeck_coefficient_at_that_power_factor_microvolt_per_K": {"600 K": 102, "900 K": 101}}, "gap_of_these_bands_eV": 0.76}, "ground_state": {"method": "r²SCAN+rVV10", "program": "dft", "energy_above_hull_meV_per_atom": 1, "magnetic_order": "none"}, "notes_on_the_results": {"notes": ["The bands are r²SCAN's, corrected by a fit to HSE06's own levels at 33 k-points. Near the edges the fit misses a point that is left out of it by about 2 meV, on average.", "The bands have a gap of 0.76 eV, against a gap of 0.37 eV in r²SCAN with spin–orbit coupling. HSE06 was made self-consistent on a thin k-mesh, which can widen a narrow gap by about 0.05 eV.", "Within 0.3 eV of their top, the valence bands have maxima at Γ (one valley, shared by 2 bands).", "The undoped crystal's own electrons and holes change the coefficient by 10 μV/K or more up to 10¹⁸ per cm³ at 900 K, and the second set's often at heavier doping and lower temperature too. Those values hang on the gap, and on giving electrons and holes the same relaxation time.", "The undoped values hang on the gap, and the coefficient above all on the assumption that electrons and holes have the same relaxation time. At 600 K they hold only for a perfect crystal, since a real one's defects can outnumber so few carriers. At 300 K the gap is too wide for the sums to give them.", "A null Seebeck coefficient at one doping is where the Fermi level would lie over 0.5 eV beyond the gap, which wasn't calculated.", "The highest power factor is sought among the dopings of 10¹⁷ to 10²¹ per cm³ that give the coefficient the carriers' own sign, and leave the Fermi level within 0.5 eV of the gap. At 600 K it is still rising at one of those limits. At 600 and 900 K its coefficient is under 100 μV/K in size, so the carriers' own conduction of heat would leave a poor thermoelectric."]}, "run_times": {"this_property": ["r²SCAN single point, 2 runs (16 atoms): 11 s (3×3×3 k-mesh) and 19 s (5×5×5 k-mesh) on 4 vCPUs (AMD EPYC).", "r²SCAN single point with band energies (16 atoms, 4×4×4 k-mesh, bands at 32 k-points): 13 s on 16 vCPUs (AMD EPYC).", "r²SCAN single point with band energies, 2 runs (16 atoms, 4×4×4 k-mesh): 21 s (bands at 9 k-points) and 25 s (bands at 11 k-points) on 4 vCPUs (AMD EPYC).", "r²SCAN+SOC single point with band energies, 5 runs (16 atoms, 4×4×4 k-mesh): from 13 s (bands at 3 k-points) to 74 s (bands at 46 k-points) on 16 vCPUs (AMD EPYC), summing to 3.1 min.", "Gaussian-process model of a hybrid's correction to the bands, 3 runs: 2 s each on 4 vCPUs (AMD EPYC), summing to 6 s.", "HSE06+SOC single point with band energies, 4 runs (16 atoms, 2×2×2 k-mesh, light settings): from 2.9 min (bands at 6 k-points) to 4.2 min (bands at 9 k-points) on 32 vCPUs (AMD EPYC), summing to 14 min.", "BoltzTraP2, band interpolation and Boltzmann transport (16 atoms, 28 bands, 75 irreducible k-points): 7 s on 4 vCPUs (AMD EPYC).", "BoltzTraP2, band interpolation and search for valleys (16 atoms, 28 bands, 75 irreducible k-points): 7 s on 4 vCPUs (AMD EPYC).", "Together these used 8.4 vCPU-hours."]}}